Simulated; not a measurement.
{"formula": "SrGa12O19", "space_group": "P6_3/mmc", "property": "point defect", "of": {"defect": "O vacancy", "site": ["O", "6h", 0.8177, 0.6354, 0.25]}, "method": {"name": "r²SCAN supercell at one k-point, searched from several starting structures in PBEsol, corrected for its size, and set against HSE06's band edges", "program": "VASP 6.6.1, with our DFT code for the band edges and the permittivity, and pydefect 0.10.1 for the correction", "known_error": "Seven anion vacancies' levels were 0.6 eV from measured ones on average; formation energies were 0.5 eV off for Schottky and Frenkel pairs, nearly all in halides, and a like calculation of neutral oxygen vacancies was 0.8 eV off."}, "notes": ["The remaining notes are on the crystal's structure and ground state.", "The gap in r²SCAN is typically 20 to 30% too narrow, by our tests."], "caution": "Some of these results are doubtful; see the notes after them.", "structure": {"cell": {"a": 5.799, "c": 22.778}, "sites": [["Sr", "2c", "1/3", "2/3", 0.25], ["Ga", "2a", 0, 0, 0], ["Ga", "2b", 0, 0, 0.25], ["Ga", "4f", "1/3", "2/3", 0.5273], ["Ga", "4f", "1/3", "2/3", 0.69], ["Ga", "12k", 0.1681, 0.3362, 0.1095], ["O", "4e", 0, 0, 0.1501], ["O", "4f", "1/3", "2/3", 0.0553], ["O", "6h", 0.8177, 0.6354, 0.25], ["O", "12k", 0.1554, 0.3108, 0.5526], ["O", "12k", 0.4955, 0.991, 0.1502]], "relaxed_in": "r²SCAN", "starting_structure": "a calculated one from the Materials Cloud three-dimensional crystals database, as copied in the data set Massive Atomic Diversity"}, "values": {"host_band_gap_eV": 3.98, "stable_charges": [2, 1, 0], "further_charges_may_be_stable": true, "transition_levels": [{"charges": "+2/+1", "above_valence_band_eV": 2.37, "below_conduction_band_eV": 1.61}, {"charges": "+1/0", "above_valence_band_eV": 2.95, "below_conduction_band_eV": 1.03}], "formation_energy_with_fermi_level_at_valence_band_top_eV": {"+2": -4.23, "+1": -1.86, "0": 1.09}, "formation_energy_with_fermi_level_in_mid_gap_eV": -0.25, "growth_for_these_energies": {"favours_the_defect": "most", "chemical_potentials_from_elements_at_0_K_eV": {"O": -3.38}, "in_equilibrium_with": ["solid SrGa₂O₄ from the Materials Project", "solid GaO from our own calculations"]}, "opposite_growth": {"chemical_potentials_from_elements_at_0_K_eV": {"O": -1.1}, "in_equilibrium_with": ["O₂ gas at 1000 K and 1 bar"], "adds_to_formation_energy_eV": 2.28}, "unpaired_electrons": {"+2": 0, "+1": 1, "0": 0}, "capture_of_a_carrier": {"charge_before": 1, "captures": "hole", "zero_phonon_line_eV": 2.37, "relaxation_energy_eV": 1.07, "mean_phonon_energy_meV": 49, "huang_rhys_factor": 21.6, "classical_barrier_to_nonradiative_capture_eV": 0.4, "emission_peak_if_radiative_eV": 1.31, "emission_width_at_300_K_eV": 0.63}}, "ground_state": {"method": "r²SCAN", "program": "our DFT code", "energy_above_hull_meV_per_atom": 0, "magnetic_order": "none"}, "notes_on_the_results": {"notes": ["By its imaginary polar vibration the perfect crystal would distort at 0 K, and these numbers are for the undistorted form.", "Charges from +2 to 0 were calculated, in a supercell of 192 atoms whose images lie 10.0 Å apart. There, at one mean-value k-point, away from Γ, VASP relaxed eight defect structures with PBEsol, and then, with r²SCAN, the best at each charge that the defect held. A relaxation stops, often at its first step in the second functional, once it is predicted to gain under 4 meV more in the first or 8 meV in the second, and that gain is counted. One that runs out of steps may have up to 50 meV left. The size correction (after Kumagai and Oba) uses a static permittivity taken as 14 to 131 by axis. In our DFT code's perturbation theory with r²SCAN a polar vibration is imaginary, at 44i cm⁻¹, so the crystal has no static permittivity of its own, and that vibration is taken as real and very soft. Of three sites it is on the one that is lowest at a charge of +2, by 0.08 and 2.13 eV in PBEsol. Its other charges were started only there, and on another site its levels may differ. Of the five sites that O has, only three were calculated.", "Aligned by the mean electrostatic potential, HSE06's valence-band top lies 0.82 eV below r²SCAN's, and its conduction-band bottom 0.31 eV above r²SCAN's, whose gap is 2.86 eV with the supercell's settings. Unless it is said below, a deep level stays put while those edges move, so its depth changes by that edge's shift.", "At a charge of +2, its 3 nearest Ga (at first 1.83 to 2.04 Å away) move about 0.25 Å outwards. At a charge of +1, with one unpaired electron and 45% of the atoms' spin on one Ga, its 3 nearest Ga (at first 1.83 to 2.04 Å away) move about 0.1 Å outwards. At a charge of 0, its 3 nearest Ga (at first 1.83 to 2.04 Å away) move by up to 0.1 Å outwards and 0.3 Å inwards.", "At a charge of +1 the defect can capture a hole from the valence-band top, which frees 2.37 eV. The atoms then move, by 4.5 amu^½ Å in mass-weighted distance, and give 1.07 eV to phonons, so the emission peaks at 1.31 eV. Of that relaxation, 0.05 eV is the correction for the cell's size, mostly for the ions' polarisation beyond it. The motion and its forces are only those within the cell. By the forces that set off that motion, the phonons' mean energy is 49 meV, and so the Huang–Rhys factor is 22. That makes the band 0.54 eV wide at half its height in the cold, and 0.63 eV at 300 K. The two states' parabolas cross 0.40 eV up, which is the classical barrier to capture without light. Any error in HSE06's gap passes into these energies. Stiff modes rule the phonons' mean energy, so the Huang–Rhys factor is a lower bound. In our tests in GaN, this method's emission peaks were 0.15 to 0.9 eV too low.", "No run was made at a negative charge, since the search stops where PBEsol shows no level of the defect's own for more electrons, so such a state isn't ruled out.", "O₂ is taken as no richer than at 1000 K and 1 bar, and all else is at 0 K. With the Fermi level less than 2.12 eV above the valence-band top its energy is below zero, so it would form until it had pushed the Fermi level back.", "HSE06 often makes so wide a gap too narrow, by a few tenths of an eV or, in the widest, by over 2 eV, so levels may lie further from one edge or both than is given, and one just inside the true gap may be missed. The edges' error also passes into the formation energies of charged states, and of those with a shallow or localised carrier."]}, "run_times": {"this_property": ["Our DFT code, r²SCAN single point (64 atoms, 16 k-points): 18 s on 4 vCPUs (Intel Xeon 6975P-C).", "Our DFT code, HSE06 single point with band energies (64 atoms, 16 k-points, bands at 1 k-point): 2.9 min on 32 vCPUs (AMD EPYC).", "Our DFT code, r²SCAN single point with band energies (64 atoms, 50 k-points, bands at 4 k-points): 19 s on 16 vCPUs (AMD EPYC).", "Our DFT code, r²SCAN DFPT Γ-point phonons, permittivity and Born charges with their ground state (64 atoms, 50 k-points, further k-points of its own for the field's response): 7.6 min on 16 vCPUs (AMD EPYC).", "pydefect, finite-size charge corrections, 10 runs: 4 to 8 s each on 4 vCPUs (AMD EPYC), summing to 63 s.", "Its runs, timed or not, include those on the perfect crystal, and any on an element, but not those behind its hull of competing phases."]}}